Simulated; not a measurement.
{"formula": "Ba4Te3Se", "space_group": "Cmmm", "property": "phonon spectrum", "method": {"name": "harmonic phonons by finite displacements in r²SCAN+rVV10", "program": "The DFT code for the forces and phonopy 4.13 for the interpolation, with our own scripts for the force constants and sums", "known_error": "In our tests of r²SCAN on insulators without moments, the highest optical frequency at Γ, without any longitudinal shift, was typically 1.3% from the measured one (91 crystals) and the entropy at 298 K 1.2% (62), with nine in ten within about 6 and 4%, but one soft polar mode was 30% too low."}, "notes": ["The force constants are from frozen waves at 6 distinct wavevectors, on a superlattice that is at least 9 Å across.", "The LO–TO splitting is from Born charges and ε∞ found by perturbation theory with r²SCAN.", "The optical frequencies at Γ are without the shift of the longitudinal modes.", "On a superlattice under 10 Å across the displacements may be off by 5% or more, since it has few of the long waves on which they rest.", "The sums over the modes are given whether or not the crystal survives to each temperature, and leave out anharmonicity and thermal expansion.", "An instability between the calculated wavevectors could be missed, as could a weak one to a uniform strain.", "The Debye temperature is that of a Debye spectrum with the same mean frequency, and can lie far from the usual one, which rests on the sound waves.", "The dispersion's lines are in the reciprocal axes of the conventional cell, and run from Γ up to the wave that doubles the primitive cell. A point with * is interpolated, which is least sure for the lowest branches, and can make a real mode imaginary. At ζ = 0 the longitudinal modes have their shift for that direction. On a superlattice under 10 Å across, a low mode with * can be off by half or more, as one was in our test of HfVGe.", "Wavevectors q are in the reciprocal axes of the conventional cell. After ≡ comes the shortest equivalent one.", "The values leave out spin–orbit coupling.", "The remaining notes are on the crystal's structure and ground state.", "The gap in r²SCAN+rVV10 is typically 20 to 30% too narrow, by our tests.", "With spin–orbit coupling a gap in r²SCAN+rVV10 is usually too narrow, so it needn't be nearer the real one than the gap without."], "structure": {"cell": {"a": 9.788, "b": 13.833, "c": 4.888}, "sites": [["Ba", "4g", 0.2403, 0, 0], ["Ba", "4j", 0, 0.2448, 0.5], ["Te", "2c", 0.5, 0, 0.5], ["Te", "4e", 0.25, 0.25, 0], ["Se", "2d", 0, 0, 0.5]], "relaxed_in": "r²SCAN+rVV10", "starting_structure": "a calculated one from the Alexandria database"}, "values": {"has_imaginary_modes": false, "highest_frequency_cm-1": 150, "optical_frequencies_at_gamma_cm-1": [44, 44, 63, 64, 70, 81, 82, 85, 86, 87, 88, 94, 95, 96, 110, 110, 110, 111, 114, 114, 124], "highest_longitudinal_frequency_at_gamma_cm-1": 150, "frequencies_at_zone_boundary_cm-1": {"q = (1, 0, 0) ≡ (0, 1, 0)": [32, 32, 33, 33, 48, 50, 64, 79, 79, 84, 87, 88, 92, 94, 96, 96, 98, 108, 109, 110, 114, 115, 122, 127], "q = (1/2, 1/2, 0)": [43, 44, 47, 47, 56, 60, 62, 65, 65, 70, 77, 82, 88, 92, 95, 101, 104, 104, 106, 107, 112, 115, 139, 144], "q = (1, 0, 1/2)": [43, 44, 44, 45, 63, 65, 70, 71, 81, 82, 86, 88, 88, 89, 95, 97, 98, 109, 113, 113, 113, 115, 115, 124], "q = (0, 0, 1/2)": [48, 50, 57, 58, 63, 64, 65, 79, 79, 88, 90, 92, 92, 94, 96, 96, 98, 100, 100, 110, 113, 115, 117, 123], "q = (1/2, 1/2, 1/2)": [51, 55, 59, 60, 64, 67, 69, 71, 75, 78, 78, 88, 90, 94, 96, 102, 103, 103, 106, 110, 111, 112, 120, 121]}, "dispersion_cm-1": {"(ζ, 0, 0)": {"ζ = 0": [0, 0, 0, 44, 44, 63, 64, 70, 81, 82, 85, 86, 88, 88, 95, 96, 103, 110, 110, 111, 114, 114, 124, 149], "ζ = 1/4*": [13, 22, 29, 48, 54, 60, 63, 69, 70, 76, 86, 87, 90, 95, 96, 96, 98, 102, 106, 108, 115, 121, 129, 148], "ζ = 1/2*": [25, 42, 49, 54, 54, 58, 60, 62, 65, 75, 83, 88, 90, 91, 94, 95, 101, 104, 104, 109, 115, 124, 133, 142], "ζ = 3/4*": [38, 38, 39, 42, 43, 58, 58, 71, 77, 79, 86, 86, 92, 95, 96, 96, 97, 105, 106, 109, 115, 118, 131, 132], "ζ = 1": [32, 32, 33, 33, 48, 50, 64, 79, 79, 84, 87, 88, 92, 94, 96, 96, 98, 108, 109, 110, 114, 115, 122, 127]}, "(0, ζ, 0)": {"ζ = 0": [0, 0, 0, 44, 44, 63, 64, 70, 81, 82, 85, 87, 87, 88, 94, 95, 106, 110, 110, 111, 111, 114, 124, 150], "ζ = 1/4*": [9, 10, 24, 43, 44, 61, 64, 75, 75, 81, 85, 88, 88, 92, 95, 95, 103, 108, 108, 110, 110, 115, 125, 148], "ζ = 1/2*": [18, 19, 41, 41, 46, 58, 64, 64, 80, 86, 86, 88, 91, 94, 95, 98, 101, 103, 104, 110, 110, 116, 126, 142], "ζ = 3/4*": [26, 26, 37, 38, 52, 53, 64, 66, 79, 86, 88, 91, 94, 94, 95, 96, 99, 103, 108, 110, 112, 114, 124, 134], "ζ = 1": [32, 32, 33, 33, 48, 50, 64, 79, 79, 84, 87, 88, 92, 94, 96, 96, 98, 108, 109, 110, 114, 115, 122, 127]}, "(0, 0, ζ)": {"ζ = 0": [0, 0, 0, 44, 45, 63, 64, 70, 81, 82, 86, 86, 87, 88, 94, 96, 103, 110, 110, 111, 114, 114, 124, 149], "ζ = 1/8*": [14, 22, 30, 48, 53, 64, 65, 68, 75, 77, 87, 88, 90, 93, 94, 98, 104, 108, 109, 109, 110, 114, 122, 147], "ζ = 1/4*": [28, 42, 55, 58, 62, 64, 67, 67, 68, 76, 88, 90, 92, 92, 96, 101, 103, 104, 104, 106, 109, 115, 118, 141], "ζ = 3/8*": [39, 57, 57, 61, 61, 61, 65, 71, 79, 83, 89, 92, 93, 96, 96, 97, 100, 100, 101, 104, 112, 116, 116, 132], "ζ = 1/2": [48, 50, 57, 58, 63, 64, 65, 79, 79, 88, 90, 92, 92, 94, 96, 96, 98, 100, 100, 110, 113, 115, 117, 123]}}, "density_of_states": {"bin_width_cm-1": 10, "percent_of_modes": [0, 0, 1, 2, 7, 10, 11, 8, 11, 17, 14, 12, 3, 2, 1]}, "mean_frequency_cm-1": 85, "mean_frequency_by_element_cm-1": {"Ba": 82, "Te": 85, "Se": 97}, "debye_temperature_of_the_mean_frequency_K": 163, "widest_gap_cm-1": 0, "zero_point_energy_meV_per_atom": 15.8, "vibrational_free_energy_meV_per_atom": {"50 K": 14, "100 K": 6, "200 K": -27, "298 K": -72, "600 K": -255, "1000 K": -557}, "vibrational_entropy_J_per_K_mol_atoms": {"50 K": 9.7, "100 K": 22.9, "200 K": 39.0, "298 K": 48.7, "600 K": 66.0, "1000 K": 78.7}, "isochoric_heat_capacity_J_per_K_mol_atoms": {"50 K": 15.5, "100 K": 21.9, "200 K": 24.1, "298 K": 24.6, "600 K": 24.8, "1000 K": 24.9}, "isochoric_specific_heat_at_298_K_J_per_g_K": 0.194, "mean_on_site_force_constant_N_per_m": {"Ba": 61, "Te": 59, "Se": 45}, "rms_displacement_along_one_axis_at_298_K_Å": {"Ba": 0.112, "Te": 0.111, "Se": 0.116}, "rms_displacement_along_one_axis_at_0_K_Å": {"Ba": 0.041, "Te": 0.042, "Se": 0.049}, "rms_displacement_by_axis_at_298_K_Å": {"Ba": {"a": 0.111, "b": 0.114, "c": 0.11}, "Te": {"a": 0.11, "b": 0.113, "c": 0.11}, "Se": {"a": 0.116, "b": 0.117, "c": 0.115}}}, "ground_state": {"method": "r²SCAN+rVV10", "program": "dft", "energy_above_hull_meV_per_atom": 15, "magnetic_order": "none"}, "notes_on_the_results": {"notes": ["The zone's boundary is listed only where a wave doubles the cell. The softest mode there has 50% of its kinetic energy on Te and 50% on Ba, and moves the atoms mostly along a.", "The spectrum has no gap wider than 6 cm⁻¹."]}, "run_times": {"this_property": ["r²SCAN+rVV10 single point (8 atoms, 96 k-points): 17 s on 4 vCPUs (AMD EPYC).", "r²SCAN+rVV10 single point, 40 runs: from 10 s (8 atoms, 96 k-points) to 31 s (16 atoms, 48 k-points) on 16 vCPUs (AMD EPYC), summing to 13 min.", "r²SCAN DFPT permittivity and Born charges with their ground state (8 atoms, 54 k-points, further k-points of its own for the field's response): 28 s on 16 vCPUs (AMD EPYC).", "phonopy, phonon spectrum and thermal properties from given force constants (8 atoms): 1 s on 4 vCPUs (AMD EPYC).", "phonopy, phonon density of states from given force constants (8 atoms): 1 s on 4 vCPUs (AMD EPYC).", "phonopy, phonon dispersion from given force constants (8 atoms): 2 s on 4 vCPUs (AMD EPYC).", "Together these used 3.6 vCPU-hours."]}}